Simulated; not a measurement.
{"material": "amorphous Ge₄₀Si₁₂Te₂₈Se₂₀", "family": "infrared chalcogenide glasses", "design": {"base": "Ge", "second": "Te", "second_percent": 28, "third": "Se", "third_percent": 20, "fourth": "Si", "fourth_percent": 12}, "nominal_atomic_percent": {"Ge": 40.0, "Se": 20.0, "Si": 12.0, "Te": 28.0}, "method": "One cell of this glass, which learned potentials quenched from the melt and DFT then relaxed. One cell's values scatter about the glass's. The melts were cooled under a load, which was chosen to bring six trial glasses near their measured densities. So fast a quench leaves more disorder than a real glass has, and the composition may really crystallise or unmix. VASP then calculated the cells in r²SCAN+rVV10 at one k-point, without spin. A cell counts as relaxed if no force is over 0.15 eV/Å. A learned potential proposes how the ions follow a strain or a field, and directions in which it slides are pinned. That can leave one cell's modulus a fifth too high. The moduli are Voigt's averages, an upper bound. Neighbours are counted within 0.4 Å of the sum of their covalent radii but not across four-membered rings, and their means are over the atoms. The mean bond length averages each kind of bond's median. The formation energy is from the elements' crystals and molecules, whose runs had their own cutoff and k-meshes, with no correction. The electrons' responses are plain r²SCAN's. The spectrum is of independent electrons on a finer mesh, with the empty bands raised by HSE06's shift. Tauc's line is fitted where α is 100,000 to 400,000 per cm. The index is at 1550 nm, from that spectrum alone. The index leaves out the defects' absorption, below the Tauc gap or under 0.25 eV in r²SCAN. A nearly gapless cell's index can be a fifth from the others'.", "check_against_measurements": {"summary": "Against measurements on chalcogenide films and glasses, this method's mean error, and its root-mean-square error in a change, were: density 3% low and 4% (32 cases, and 1 with no value); Young's modulus 14% low and 20% (32 cases); index 7% high and 11% (18 cases); dielectric constant κ 4% high and 24% (8 cases, and 2 with no value); Tauc gap 22% low and 29% (27 cases). Over amorphous materials of all sorts, they were 1% high and 2% for 50 bond lengths, and 1% high and 13% for 53 coordination numbers. Between like materials the Tauc gap did no better than predicting no change. There were too few cases to judge dielectric constant κ. No formation energy or thermal conductivity was compared.", "properties": {"density": {"bar": "met", "least_change_taken_as_resolved": "10%"}, "Young's modulus": {"bar": "missed, with an error in a change of 20%, against a bar of 13% and 44% for predicting no change", "least_change_taken_as_resolved": "22%"}, "refractive index": {"bar": "missed, with an error in a change of 11%, against a bar of 3.5% and 22% for predicting no change", "least_change_taken_as_resolved": "13%"}, "mean bond length": {"bar": "missed, with an error in a change of 2.7% among films, against a bar of 2% and 22% for predicting no change", "least_change_taken_as_resolved": "4%"}, "mean coordination number": {"bar": "missed, with an error in a change of 13% (15% among films), against a bar of 10% and 69% for predicting no change", "least_change_taken_as_resolved": "17%"}}, "failed": {"Tauc gap, between like materials": "an error in a change of 29%, against a bar of 9% and 24% for predicting no change"}}, "atoms_in_the_cell": {"Ge": 40, "Se": 20, "Si": 12, "Te": 28}, "density_g_per_cm3": 4.83, "youngs_modulus_gpa": 36.794, "mean_coordination": 2.98, "mean_bond_length_angstrom": 2.553, "formation_energy_ev_per_atom": -0.032, "static_dielectric_constant": 21.038, "refractive_index": 3.905, "tauc_gap_ev": 0.78, "bulk_modulus_gpa": 23.144, "shear_modulus_gpa": 14.896, "electronic_dielectric_constant": 12.478, "hse06_gap_between_levels_at_gamma_ev": 0.785, "failures": [], "structure_from_the_learned_potential": {"cubic_cell_side_angstrom": 14.265, "positions_angstrom": {"Ge": [[2.131, 3.008, 1.319], [13.962, 10.98, 11.059], [14.074, 8.964, 14.068], [1.925, 0.858, 5.499], [2.571, 11.578, 10.734], [6.401, 7.278, 0.718], [14.016, 7.955, 2.123], [10.557, 9.016, 2.068], [9.85, 8.726, 14.023], [4.127, 12.731, 7.105], [11.371, 12.944, 12.238], [13.914, 0.676, 8.637], [6.269, 3.799, 7.059], [9.89, 0.832, 3.915], [8.458, 11.081, 4.4], [1.313, 11.217, 4.731], [0.124, 11.288, 0.635], [1.851, 1.957, 13.206], [10.223, 11.4, 6.146], [8.391, 3.35, 8.457], [5.957, 2.241, 5.124], [3.041, 11.807, 3.07], [2.943, 5.305, 1.451], [6.137, 12.098, 10.55], [6.476, 3.319, 2.865], [5.3, 5.586, 2.297], [4.233, 5.176, 7.939], [5.211, 12.708, 3.683], [2.381, 4.13, 11.926], [11.347, 7.445, 9.547], [10.771, 1.258, 11.237], [6.25, 12.857, 1.321], [4.172, 0.619, 4.462], [9.383, 0.152, 7.915], [4.712, 9.474, 12.682], [2.838, 6.092, 13.403], [13.676, 9.902, 3.81], [11.773, 0.572, 7.086], [10.517, 7.382, 5.688], [9.025, 1.462, 0.528]], "Se": [[9.239, 8.521, 7.613], [4.384, 12.134, 12.369], [11.483, 10.136, 11.4], [11.829, 7.067, 2.594], [2.815, 8.91, 11.0], [13.94, 12.697, 12.966], [5.111, 0.507, 8.304], [6.602, 9.877, 0.712], [11.541, 13.208, 5.274], [0.976, 4.974, 10.137], [0.54, 4.871, 4.431], [12.253, 6.361, 12.016], [13.816, 8.23, 9.25], [12.655, 3.845, 1.861], [13.775, 2.499, 12.631], [8.546, 1.295, 9.937], [8.779, 8.821, 3.659], [11.348, 2.549, 5.697], [0.01, 1.174, 4.044], [4.258, 11.077, 8.918]], "Si": [[8.108, 10.262, 13.265], [11.978, 8.51, 12.931], [2.924, 7.915, 4.005], [3.518, 1.279, 2.234], [7.838, 6.761, 7.953], [12.321, 2.472, 0.061], [0.047, 6.869, 10.987], [1.434, 7.898, 12.578], [3.336, 1.696, 9.041], [1.437, 6.424, 2.983], [0.354, 3.145, 2.897], [10.688, 3.628, 7.616]], "Te": [[2.287, 9.2, 6.077], [5.024, 6.689, 4.658], [12.057, 11.243, 2.236], [3.163, 9.429, 1.937], [5.504, 7.517, 8.333], [7.807, 0.405, 5.684], [9.077, 3.326, 2.582], [8.79, 6.421, 0.104], [5.302, 6.486, 12.73], [12.264, 9.54, 6.062], [1.954, 2.833, 7.198], [12.095, 5.739, 7.49], [8.362, 12.709, 12.862], [12.201, 2.823, 9.613], [4.531, 3.609, 10.338], [2.383, 13.5, 1.2], [1.846, 0.401, 10.535], [8.94, 11.926, 8.403], [11.485, 0.267, 0.872], [10.215, 3.264, 13.026], [12.562, 12.748, 9.517], [5.782, 1.461, 1.059], [7.044, 9.448, 11.087], [8.74, 12.741, 2.365], [8.539, 5.439, 10.032], [8.122, 5.325, 5.854], [1.115, 12.954, 6.802], [6.057, 10.923, 5.389]]}}, "structure_relaxed_by_dft": {"cubic_cell_side_angstrom": 14.237, "positions_angstrom": {"Ge": [[2.147, 2.986, 1.313], [13.924, 10.794, 10.92], [14.097, 8.925, 13.971], [1.874, 0.916, 5.484], [2.528, 11.637, 10.689], [6.473, 7.161, 0.627], [14.081, 7.961, 2.054], [10.635, 9.126, 2.081], [9.863, 8.722, 14.032], [4.21, 12.689, 7.056], [11.375, 12.73, 12.004], [13.764, 0.595, 8.569], [6.267, 3.89, 7.01], [9.924, 0.717, 3.929], [8.588, 11.1, 4.761], [1.42, 11.152, 4.72], [0.196, 11.283, 0.473], [1.89, 1.885, 13.191], [10.304, 11.247, 6.739], [8.323, 3.453, 8.471], [5.916, 2.341, 5.072], [3.084, 11.797, 3.051], [2.97, 5.298, 1.417], [6.077, 12.239, 10.774], [6.486, 3.295, 2.763], [5.31, 5.566, 2.237], [4.226, 5.188, 7.908], [5.252, 12.751, 3.705], [2.412, 4.082, 11.913], [11.264, 7.38, 9.454], [10.537, 1.192, 11.213], [6.372, 12.831, 1.395], [4.15, 0.684, 4.468], [9.1, 0.214, 7.998], [4.519, 9.48, 12.759], [2.867, 6.07, 13.34], [13.816, 9.817, 3.743], [11.551, 0.533, 7.135], [10.615, 7.456, 5.486], [9.054, 1.476, 0.524]], "Se": [[9.31, 8.576, 7.471], [4.114, 12.054, 12.574], [11.423, 10.018, 11.299], [11.875, 7.098, 2.477], [2.794, 8.854, 10.935], [13.886, 12.671, 12.768], [5.067, 0.654, 8.109], [6.578, 9.695, 0.863], [11.343, 13.138, 5.361], [0.984, 4.883, 10.123], [0.591, 4.887, 4.392], [12.194, 6.311, 11.926], [13.81, 8.129, 9.148], [12.647, 3.855, 1.837], [13.812, 2.595, 12.609], [8.289, 1.519, 10.027], [8.932, 8.857, 3.756], [11.251, 2.534, 5.738], [14.166, 1.203, 4.075], [4.338, 11.169, 8.999]], "Si": [[8.035, 10.186, 13.345], [11.972, 8.449, 12.894], [2.987, 7.913, 3.978], [3.528, 1.235, 2.207], [7.86, 6.853, 7.853], [12.327, 2.462, 0.026], [0.033, 6.798, 10.916], [1.439, 7.823, 12.494], [3.289, 1.734, 8.959], [1.489, 6.435, 2.957], [0.35, 3.134, 2.885], [10.636, 3.607, 7.66]], "Te": [[2.491, 9.195, 6.09], [5.105, 6.686, 4.6], [12.229, 11.281, 2.239], [3.158, 9.406, 1.9], [5.489, 7.551, 8.244], [7.712, 0.458, 5.567], [9.069, 3.325, 2.581], [8.894, 6.369, 0.184], [5.337, 6.432, 12.616], [12.516, 9.359, 5.919], [1.802, 2.878, 7.198], [12.091, 5.649, 7.543], [8.36, 12.655, 13.075], [12.103, 2.689, 9.631], [4.536, 3.573, 10.314], [2.123, 13.51, 1.326], [1.826, 0.318, 10.389], [8.334, 12.114, 8.603], [11.498, 0.249, 0.809], [10.206, 3.269, 13.0], [12.482, 12.524, 9.33], [5.766, 1.393, 0.937], [6.864, 9.563, 11.155], [8.798, 12.597, 2.523], [8.503, 5.581, 9.999], [8.154, 5.352, 5.813], [1.203, 12.904, 6.762], [5.993, 10.768, 5.216]]}}, "run_times": ["melt and quench on a learned NEP in LAMMPS, and an anneal on PET-MAD-S 1.6, 6 runs (100 atoms): 724 to 1,324 s each on 4 vCPUs (AMD EPYC, Intel Xeon).", "r²SCAN+rVV10 relaxation in VASP, 6 runs (100 atoms): 340 to 1,157 s each on 16 vCPUs (AMD EPYC, Intel Xeon).", "r²SCAN response to a field in VASP, 4 runs (100 atoms): 1,147 to 2,859 s each on 16 vCPUs (AMD EPYC, Intel Xeon).", "r²SCAN+rVV10 force constants in VASP, 4 runs (100 atoms): 585 to 946 s each on 16 vCPUs (AMD EPYC).", "r²SCAN+rVV10 elastic constants in VASP, 6 runs (100 atoms): 850 to 1,157 s each on 16 vCPUs (AMD EPYC).", "HSE06 levels in VASP, 4 runs (100 atoms): 176 to 202 s each on 16 vCPUs (AMD EPYC).", "r²SCAN optical spectrum in VASP, 4 runs (100 atoms): 540 to 704 s each on 16 vCPUs (AMD EPYC)."]}